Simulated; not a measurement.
{"formula": "SiTe", "space_group": "Cmc2_1", "property": "spin–orbit splittings at the band edges", "method": {"name": "r²SCAN with spin–orbit coupling", "program": "dft", "known_error": "In our tests on 11 semiconductors with no atom heavier than tellurium, r²SCAN's split-off energies were typically 5% under the measured ones (in Carrier and Wei, arXiv:cond-mat/0403409), while its gaps are usually too narrow, and its spin splittings have had only one test against measurement (Sakano et al., arXiv:1205.3005)."}, "notes": ["The bands, and so the gap, were made self-consistent with spin–orbit coupling, with no atom moved.", "Coordinates of k are in the reciprocal axes of the conventional cell.", "The remaining notes are on the crystal's structure and ground state.", "Without spin–orbit coupling, a narrow gap in r²SCAN+rVV10 of a compound of Sb, Te, Hg or Tl can be too wide as well as too narrow."], "values": {"r²SCAN_gap_without_the_coupling_eV": 0.67, "r²SCAN_gap_with_the_coupling_eV": 0.6, "valence_top_at": "near k = (0, 0.73, 0.1)", "conduction_bottom_at": "near k = (0.47, 0.41, 0)", "valence_spin_splitting_meV": 68, "conduction_spin_splitting_meV": 35, "conduction_spin_splitting_coefficient_α_eV_Å": 0.32}, "measured": ["Measured on SiTe (amorphous): optical gap 1.24 eV (mobility edge to mobility edge transition, pump-probe reflectivity)."], "structure": {"cell": {"a": 3.839, "b": 14.692, "c": 4.066}, "sites": [["Si", "4a", 0, 0.0414, 0], ["Te", "4a", 0, 0.3496, 0.3936]], "relaxed_in": "r²SCAN+rVV10", "starting_structure": "a calculated one from the Alexandria database"}, "ground_state": {"method": "r²SCAN+rVV10", "program": "dft", "energy_above_hull_meV_per_atom": 58, "magnetic_order": "none"}, "notes_on_the_results": {"notes": ["Without the coupling, neither edge is a threefold level that lies clear of the other bands, so no split-off energy is given.", "Spins at the valence edge: the band's two branches lie 68 meV apart. The edge lies 0.197 Å⁻¹ from the zone-boundary point k = (0, 1, 0), where time reversal makes them meet, and 185 meV higher than the band there. That is more than the splitting, so the edge has been moved by something else, and no Rashba coefficient describes it. Close to that point the band's branches part by 2αk, with α of 0.59 eV Å along [0 1 0] and next to nothing across it, which doesn't count as the edge's.", "Spins at the conduction edge: the band's two branches lie 35 meV apart. The edge lies 0.057 Å⁻¹ from the zone-boundary point k = (0.5, 0.5, 0), where time reversal makes them meet, and 8.3 meV lower than the band there. Near that point they part by 2αk, with a linear coefficient α of 0.32 eV Å roughly along [2 1 0] and 0.07 across it. The spins keep mostly to one axis, along [2 1 0]. Their component along it makes up 94% of their squared length, with each direction of k weighted by its splitting squared. The points that are equivalent to it, or nearly, have other axes, and over them all the share is 74%."]}, "run_times": {"this_property": ["r²SCAN single point, 2 runs (4 atoms): 3 s (72 k-points) and 6 s (336 k-points) on 4 vCPUs (AMD EPYC).", "r²SCAN single point with band energies, 3 runs (4 atoms, 216 k-points): from 4 s (bands at 15 k-points) to 15 s (bands at 203 k-points) on 4 vCPUs (AMD EPYC), summing to 27 s.", "r²SCAN+SOC single point with band energies (4 atoms, 189 k-points, with a search for the band edges): 59 s on 16 vCPUs (AMD EPYC).", "Together these used 18 vCPU-minutes."]}}